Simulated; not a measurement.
{"step": "CH3OH* → CH3O* + H*", "covered_by": "F*, 12 in the cell, or 11.9 a nm²", "face": "Rh(111)", "about": "Part of a network of reactions for the thermal atomic layer deposition of Rh on itself. The slab was cut from the crystal at rev-vdW-DF2's lattice (a = 3.811 Å), and is 6.6 Å thick, with its lowest 50% of atoms held. In rev-vdW-DF2's tests of this slab with Cl, CO and an adatom, a finer k-mesh than the energies' moved an energy of adsorption by up to 0.01 eV (0.6%), a wider cell (where the site was the same) by 0.04 eV (2.1%), and more held layers by 0.06 eV (3.0%), where the percentages are of those energies' mean size. The clean slab has no moment in rev-vdW-DF2, but r²SCAN+rVV10 has a magnetic state that is 3 meV an atom lower, which isn't used.", "method": "Plane-wave PAW DFT in our DFT code. rev-vdW-DF2 made the structures and vibrations, from starts that learned potentials proposed, and r²SCAN+rVV10, optB88-vdW and RPBE are single points on those structures. optB88-vdW is close kin to rev-vdW-DF2, so their agreement shows little. RPBE has no dispersion, so it binds large fragments too weakly, to the slab and to each other. A star marks what is adsorbed. Energies are electronic, with no zero-point energy unless they say so. PET-MAD ran with D3 dispersion. The slab is Rh64, with its lowest 32 atoms held, in a cell of 1.01 nm² by 25 Å, with a dipole correction. Its k-mesh is 2×2 shifted for structures and 3×3 shifted for energies, which are extrapolated from a Gaussian smearing of 0.2 eV. Each energy had a search for lower electronic states. rev-vdW-DF2's also tested for a magnet, and the other methods have spin only where it found one. In a bond or a structure the slab's atoms are marked (s) and the layer's (l), and z is from the slab's highest atom under the layer alone. Atoms count as bonded within 1.22 times the sum of their covalent radii plus 0.1 Å, and hollows of different stacking aren't told apart. Wavenumbers are with the slab held still, so by the reduced mass the stretch of a bond to one of its atoms is too low, by up to about half where that atom is much the lighter. The layer is held still too, so the stretch of a heavy atom's bond to one of its light atoms can be several times too low. The layer's copies are spectators, and whatever the equation names is added to them. Every structure has that same count, which stay whole on the slab but are arranged anew, and its energy is taken against the layer alone, as its own search arranged it, which needn't be the lowest way. What is added can squeeze the spectators into the rest of a small cell, which can cost more than on a wide face at this coverage. Only a metal atom that is added, bare or in a complex, may bond to spectators, and not if one of its ligands is their like. Any other bond to one counts as another species, and so as another step. Whether such a layer would form, or last at a process's temperature, isn't tested here. Each reactant and product is at its lowest found, in a cell of its own with the whole layer.", "the_layer_alone_in_rev-vdW-DF2": {"copies_by_their_bonds": {"F to 2 Rh": 6, "F to 1 Rh": 4, "F to 3 Rh": 2}}, "search": "The learned potential PET-MAD began 18 scans and 40 guesses with the bonds half made, tried tops in 80 further arrangements of the spectators, and refined the lowest. DFT tried 3 of its lowest paths, and a lower one may exist. Moves between sites, of the spectators too, are taken to be faster than the step.", "known_errors": ["Against 15 barriers of small molecules on Ru, Rh, Ir and NiAl, derived from measurements (three are those of functionals that match molecular beams, one of them RPBE), the mean absolute error was 0.41 eV (46% of the mean size) in rev-vdW-DF2, 0.50 (55%) in r²SCAN+rVV10, 0.35 (39%) in optB88-vdW and 0.16 (18%) in RPBE. On average rev-vdW-DF2 put the 7 from the gas 0.56 eV (77%) too low, the 5 splittings on the surface 0.29 eV (31%) too low and the 3 recombinations 0.28 eV (22%) too high. In rev-vdW-DF2, 29 differences between them of over 0.2 eV (0.87 on average) were 58% off, and 86% had the right sign. So rev-vdW-DF2 missed our pass mark (0.2 eV and 25%, with differences under 50% off and 85% right in sign). RPBE met it. Trends between faces are barely tested. No measured case had a halogen, a precursor or a large ligand, or was on Mo or a silicide.", "That check is of clean faces. Among spectators only two values were checked, water's binding among O on Ru and CO's barrier to burning among O on Rh (with 0.44 of a layer, against the measured 0.5), and the mean absolute error was 0.18 eV (20% of the mean size) in rev-vdW-DF2, 0.33 (37%) in r²SCAN+rVV10, 0.18 (21%) in optB88-vdW and 0.27 (30%) in RPBE. These are too few for a pass.", "A lower arrangement may exist. A fragment that is no step's reactant has seldom had such a start.", "Of 161 random states and tops on covered faces, a search twice as long from another seed found one lower by over 0.1 eV for 29 (18%), by 1.12 eV at most, and only a higher one for 25. It found one for 1 of the 2 that had none.", "In 14 random cases with no spin in the narrower cells, VASP's r²SCAN+rVV10 gave the saddles' heights over their two ends within 0.008 eV of this program's on average (1.0% of their mean size), and 0.04 eV at worst."], "outcome": "The top is a saddle that was converged on DFT's forces, with a negative curvature along its mode. DFT relaxations from its two sides gave the structures before and after it. Those could stop at 0.05 eV/Å, so either may be a shelf and no true minimum.", "top_above_the_reactants_eV": {"covered": {"rev-vdW-DF2": 2.09, "r²SCAN+rVV10": 2.22, "optB88-vdW": 2.15, "RPBE": 2.16, "range": "0.13 eV, 6% of their mean size (0.13 eV without RPBE)"}, "clean": {"rev-vdW-DF2": 0.81, "r²SCAN+rVV10": 0.86, "optB88-vdW": 0.85, "RPBE": 0.93}}, "top_above_the_free_molecule_eV": {"covered": {"rev-vdW-DF2": 0.65, "r²SCAN+rVV10": 0.59, "optB88-vdW": 0.64, "RPBE": 1.71, "range": "1.12 eV, 125% of their mean size (0.06 eV without RPBE)", "signs": "agree"}, "clean": {"rev-vdW-DF2": 0.15, "r²SCAN+rVV10": 0.03, "optB88-vdW": 0.15, "RPBE": 0.91}}, "top_above_the_products_eV": {"covered": {"rev-vdW-DF2": 0.69, "r²SCAN+rVV10": 0.76, "optB88-vdW": 0.68, "RPBE": 0.52, "range": "0.24 eV, 36% of their mean size (0.08 eV without RPBE)"}, "clean": {"rev-vdW-DF2": 1.01, "r²SCAN+rVV10": 1.15, "optB88-vdW": 1.0, "RPBE": 0.89}}, "reaction_energy_eV": {"covered": {"rev-vdW-DF2": 1.39, "r²SCAN+rVV10": 1.46, "optB88-vdW": 1.47, "RPBE": 1.65, "range": "0.26 eV, 17% of their mean size (0.08 eV without RPBE)", "signs": "agree"}, "clean": {"rev-vdW-DF2": -0.2, "r²SCAN+rVV10": -0.3, "optB88-vdW": -0.15, "RPBE": 0.04}}, "rise_of_the_top_from_the_clean_face_eV": {"rev-vdW-DF2": 0.49, "r²SCAN+rVV10": 0.56, "optB88-vdW": 0.49, "RPBE": 0.8, "range": "0.31 eV, 53% of their mean size (0.07 eV without RPBE)", "signs": "agree"}, "rates": {"about": "By transition-state theory, at kT/h over the highest in free energy of the top and the two sides, with no tunnelling, diffusion or count of equivalent paths. Where two fragments meet, a constant is per site, and is to be multiplied by both coverages. The adsorbate's atoms vibrate harmonically on a rigid slab, with imaginary modes and those under 50 cm⁻¹ raised to that, which understates the entropy of what is loosely bound. They leave out the layer's own vibrations and the entropy of its arrangements.", "°C": [200, 300, 400], "forward": {"rev-vdW-DF2_zero_point_change_to_the_top_eV": -0.22, "rev-vdW-DF2_prefactor_over_the_top_at_300_°C_per_s": "1.8e+13", "log10_rate_constant_per_s": {"rev-vdW-DF2": [-6.7, -3.1, -0.6], "r²SCAN+rVV10": [-8.1, -4.3, -1.6], "optB88-vdW": [-7.3, -3.7, -1.1], "RPBE": [-7.5, -3.8, -1.2], "range": [1.4, 1.2, 1.0], "range_without_RPBE": [1.4, 1.2, 1.0]}}, "backward": {"rev-vdW-DF2_zero_point_change_to_the_top_eV": -0.1, "rev-vdW-DF2_prefactor_over_the_top_at_300_°C_per_s": "4.0e+13", "log10_rate_constant_per_s": {"rev-vdW-DF2": [7.2, 8.4, 9.2], "r²SCAN+rVV10": [6.5, 7.8, 8.7], "optB88-vdW": [7.3, 8.5, 9.3], "RPBE": [9.0, 9.9, 10.5], "range": [2.5, 2.1, 1.8], "range_without_RPBE": [0.8, 0.7, 0.6]}}, "from_the_gas": {"about": "Of an ideal gas that is trapped at every collision, and then either leaves or takes this step, on 15 sites a nm². It assumes a free way to where the path begins, which may be a ready hole in the layer, so the real chance may be orders of magnitude lower.", "collisions_per_site_and_s_at_10_Pa": [14000.0, 13000.0, 12000.0], "log10_chance_per_collision_if_the_way_in_is_free": {"rev-vdW-DF2": [-9.3, -8.2, -7.5], "r²SCAN+rVV10": [-8.7, -7.7, -7.0], "optB88-vdW": [-9.3, -8.2, -7.4], "RPBE": [-20.6, -17.6, -15.4], "range": [11.9, 9.9, 8.4], "range_without_RPBE": [0.6, 0.5, 0.5]}}}, "in_rev-vdW-DF2": {"apart": {"CH3OH*": "O to 1 Rh", "CH3O*": "O to 3 Rh", "H*": "H to 3 Rh"}, "along_the_path": {"before": {"eV_against_the_top_on_the_structures_mesh": -2.05, "parting_O5–H6_Å": 1.02, "bonded": "O to 1 Rh"}, "top": {"eV_against_the_top_on_the_structures_mesh": 0.0, "parting_O5–H6_Å": 1.69, "bonded": "O to 1 Rh; H to 2 Rh"}, "after": {"eV_against_the_top_on_the_structures_mesh": -0.08, "parting_O5–H6_Å": 2.1, "bonded": "O to 1 Rh; H to 3 Rh"}}, "at_the_top": {"bonds_to_the_slab_Å": {"O5–Rh(s)": [1.96], "H6–Rh(s)": [1.67, 2.01]}, "own_bonds_Å": {"C1–H2": 1.1, "C1–H3": 1.1, "C1–H4": 1.1, "C1–O5": 1.41}, "bader_charge_e": 0.03, "bader_charges_e": {"C1": 0.45, "H2": 0.1, "H3": 0.07, "H4": 0.12, "O5": -0.82, "H6": 0.13}, "work_function_eV": {"the_layer_alone": 8.14, "with_it": 7.44}, "wavenumbers_cm-1": "550i 70 136 166 184 255 396 681 947 1053 1067 1230 1350 1363 1377 2903 2982 3000", "to_the_nearest_spectators_Å": ["H4–F(l) 2.07", "H6–F(l) 2.13", "H2–F(l) 2.24"], "structure_Å": "C1 0.00 0.00 3.15; H2 -0.96 0.52 3.30; H3 0.16 -0.75 3.94; H4 0.83 0.72 3.14; O5 -0.06 -0.74 1.95; H6 1.30 -1.29 1.11; Rh(s) -0.03 -0.20 0.06; Rh(s) 1.36 -2.55 0.01; F(l) 1.45 2.22 1.86; F(l) 2.92 -0.15 1.89; F(l) -1.45 2.18 1.86"}}, "run_times": ["a search for a fragment's layers with the learned potential PET-MAD (88 atoms): 1,709 s on 16 vCPUs (AMD EPYC).", "anneals by molecular dynamics, and relaxations with a learned potential, and not DFT (76 atoms): 104 s on one shared H100.", "relaxations with a learned potential, and not DFT (76 atoms): 2 s on one shared H100.", "rev-vdW-DF2 relaxation of a slab in our DFT code, 4 runs (76 atoms): 58 to 104 s each on 16 vCPUs (AMD EPYC).", "rev-vdW-DF2 single point on a slab in our DFT code, with a search for lower electronic states, 4 runs (76 to 82 atoms): 35 to 1,778 s each on 16 vCPUs (AMD EPYC, Intel Xeon).", "a search for a fragment's poses with the learned potential PET-MAD (70 atoms): 238 s on 16 vCPUs (AMD EPYC).", "a search for a step's saddles with the learned potential PET-MAD, 2 runs (70 to 82 atoms): 718 to 1,306 s each on 16 vCPUs (AMD EPYC).", "a search for a fragment's poses among spectators with the learned potential PET-MAD (82 atoms): 372 s on 16 vCPUs (Intel Xeon).", "rev-vdW-DF2 search for a saddle and its ends in our DFT code, with the learned potential PET-MAD choosing the steps (82 atoms): 4,371 s on 16 vCPUs (Intel Xeon).", "r²SCAN+rVV10 single point on a slab in our DFT code, with a search for lower electronic states, 2 runs (76 to 82 atoms): 178 to 184 s each on 16 vCPUs (AMD EPYC).", "optB88-vdW single point on a slab in our DFT code, with a search for lower electronic states, 2 runs (76 to 82 atoms): 57 to 185 s each on 16 vCPUs (AMD EPYC, Intel Xeon).", "RPBE single point on a slab in our DFT code, with a search for lower electronic states, 2 runs (76 to 82 atoms): 43 to 178 s each on 16 vCPUs (AMD EPYC, Intel Xeon).", "rev-vdW-DF2 force constants of an adsorbate by finite differences in our DFT code (82 atoms): 2,324 s on 16 vCPUs (Intel Xeon)."]}